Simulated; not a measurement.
{"formula": "Ca2LaNbO6", "space_group": "Pc", "property": "point defect", "of": {"defect": "Mg on La's site"}, "method": {"name": "HSE06 supercell at one k-point, with the atoms held where r²SCAN left them after a search in PBEsol, and corrected for its size", "program": "VASP 6.6.1, with our DFT code for the band gap and the permittivities, and pydefect 0.10.1 for the correction", "known_error": "Only two deep acceptors' levels were checked, which were 0.06 and 0.13 eV deeper than measured; it binds localised holes less deeply than our study in r²SCAN, by up to 2 eV in the widest gaps."}, "notes": ["Charges from +1 to −1 were calculated, in a supercell of 80 atoms whose images lie 11.3 Å apart. There, at one mean-value k-point, away from Γ, VASP relaxed ten defect structures with PBEsol, and then, with r²SCAN, the best at each charge that the defect held. A relaxation stops, often at its first step in the second functional, once it is predicted to gain under 4 meV more in the first or 8 meV in the second, and that gain is counted. One that runs out of steps may have up to 50 meV left. The size correction (after Kumagai and Oba) uses a static permittivity of 25 to 46 by axis.", "This Mg has no valence electron left to give once the defect's charge is −1, so at +1 the further holes are on the host's atoms. Only the nearest neighbours are listed, so longer bonds may be left out.", "In such a compound of Nb, HSE06's gap may be too wide as well as too narrow, and the levels' depths err with it.", "The remaining notes are on the crystal's structure and ground state.", "In a wide-gap oxide of Ti, V, Nb, Ta, Mo or W, the gap in r²SCAN is typically 0 to 15% below the measured edge of absorption, by our tests."], "caution": "Some of these results are doubtful; see the notes after them.", "structure": {"cell": {"a": 5.658, "b": 5.903, "c": 9.924, "beta": 124.66}, "sites": [["Ca", "2a", 0, 0.1942, 0], ["Ca", "2a", 0.2284, 0.2478, 0.7461], ["La", "2a", 0.461, 0.3036, 0.4913], ["Nb", "2a", 0.7265, 0.2474, 0.2437], ["O", "2a", 0.0674, 0.0676, 0.2998], ["O", "2a", 0.3893, 0.4273, 0.1934], ["O", "2a", 0.4823, 0.0314, 0.6762], ["O", "2a", 0.617, 0.2978, 0.0165], ["O", "2a", 0.8454, 0.1949, 0.4751], ["O", "2a", 0.9694, 0.4706, 0.8139]], "relaxed_in": "r²SCAN", "starting_structure": "a guess, made by putting other elements into another crystal's structure, and relaxing or resizing it with learned potentials"}, "values": {"host_band_gap_eV": 5.1, "stable_charges": [1, -1], "further_charges_may_be_stable": true, "transition_levels": [{"charges": "+1/-1", "above_valence_band_eV": 0.9, "below_conduction_band_eV": 4.2}]}, "ground_state": {"method": "r²SCAN", "program": "our DFT code", "energy_above_hull_meV_per_atom": 0, "magnetic_order": "none"}, "notes_on_the_results": {"notes": ["VASP then ran HSE06 on three of the defect's structures and on the perfect cell, with the atoms held. Those are the states that were stable in r²SCAN or might become so, and the hybrid hasn't tested any other charge. The valence-band top is the perfect cell's highest level, moved by r²SCAN's step from its k-point to the true top, and the gap of 5.1 eV is HSE06's by our DFT code.", "As the Fermi level rises through the gap, the defect's charge goes from +1 to −1. (+1/−1) lies 0.90 eV above the valence-band top and 4.20 eV below the conduction-band bottom. It takes more than one electron at once, but there the charge 0 lies 0.08 eV higher, so near that a negative U isn't shown.", "Counting from the valence-band top, the study from r²SCAN's energies, in the same gap, has (+1/0) unsettled at 0.32 eV; (0/−1) at 1.10 eV. That study's energy at a charge of 0 isn't plain r²SCAN's, whose self-interaction tends to spread a carrier. The trapped hole's energy is taken from its orbital, as calculated in the same structure without that carrier.", "At a charge of −1, it has 4 O at 1.98 to 2.17 Å, where La had 7 O at 2.36 to 2.84 Å (of which 3 O are now 3.09 to 3.32 Å away), and lies 0.3 Å off the site. At a charge of +1, it has 5 O at 1.98 to 2.79 Å, where La had 7 O at 2.36 to 2.84 Å (of which 2 O are now 3.08 Å away), and lies 0.6 Å off the site, and one O atom has moved 1.4 Å off its site, and two O have formed a bond of 1.52 Å.", "At a charge of +1, HSE06 leaves a force of 0.8 eV/Å, net of any in the perfect cell, on an atom, so that state might gain up to some tenths of an eV by relaxing. With self-interaction taken out, the study in r²SCAN traps a hole 1.10 eV from the valence-band top, at a charge of 0. Methods can differ by half an eV or more on such a carrier, even on one structure."]}, "run_times": {"this_property": ["Our DFT code, r²SCAN single point (20 atoms, 36 k-points): 14 s on 4 vCPUs (AMD EPYC).", "Our DFT code, HSE06 single point with band energies (20 atoms, 24 k-points, bands at 3 k-points): 99 s on 16 vCPUs (AMD EPYC).", "Our DFT code, r²SCAN single point with band energies (20 atoms, 80 k-points, bands at 4 k-points): 27 s on 4 vCPUs (AMD EPYC).", "Our DFT code, r²SCAN DFPT Γ-point phonons, permittivity and Born charges with their ground state (20 atoms, 36 k-points, further k-points of its own for the field's response): 48 s on 16 vCPUs (AMD EPYC).", "pydefect, finite-size charge corrections, 26 runs: 2 to 5 s each on 4 vCPUs, summing to 84 s.", "Its runs, timed or not, include those on the perfect crystal, and the semilocal search for the defect's structures."]}}